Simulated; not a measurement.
{"formula": "K2NaAs", "space_group": "P6_3/mmc", "property": "band gap", "method": {"name": "HSE06, without phonons or spin–orbit coupling, but for the values that name the coupling", "program": "dft", "known_error": "In our tests on 27 semiconductors to which it gave under 1 eV, HSE06 missed the measured gap by 0.2 eV on average."}, "notes": ["In our tests on 16 gaps under 4 eV, HSE06 with the coupling was 0.2 eV narrower than measured on average, and it can be 1 eV narrower in an ionic crystal."], "structure": {"cell": {"a": 5.297, "c": 10.421}, "sites": [["K", "4f", "1/3", "2/3", 0.5852], ["Na", "2b", 0, 0, 0.25], ["As", "2c", "1/3", "2/3", 0.25]], "relaxed_in": "r²SCAN+rVV10", "starting_structure": "a calculated one from the Materials Project"}, "values": {"band_gap_eV": 0.8, "gap_type": "direct", "valence_top_at": "Γ", "conduction_bottom_at": "Γ", "least_direct_gap_eV": 0.8, "band_gap_with_spin_orbit_eV": 0.73}, "ground_state": {"method": "r²SCAN+rVV10", "program": "dft", "energy_above_hull_meV_per_atom": 0, "band_gap_eV": 0.62, "magnetic_order": "none"}, "notes_on_the_results": {"notes": ["The gap with spin–orbit coupling is HSE06's, less the 0.07 eV that the coupling takes from the gap in r²SCAN on this structure."]}, "run_times": {"this_property": ["HSE06 single point with band energies (8 atoms, 75 k-points, bands at 6 k-points): 14 s on 16 vCPUs (AMD EPYC).", "r²SCAN single point, 2 runs (8 atoms): 7 s (75 k-points) and 11 s (196 k-points) on 4 vCPUs (Intel Xeon).", "r²SCAN single point with band energies, 2 runs (8 atoms, 108 k-points): 6 s (bands at 3 k-points) and 18 s (bands at 60 k-points) on 4 vCPUs (Intel Xeon).", "r²SCAN+SOC single point with band energies (8 atoms, 75 k-points, with a search for the band edges over many further k-points): 16 s on 16 vCPUs (Intel Xeon).", "Together these used 11 vCPU-minutes.", "Of these, the runs added for a study of the band edges with spin–orbit coupling (methods run: r²SCAN, r²SCAN+SOC) used 7.1 vCPU-minutes.", "A calculation may also rest on runs that weren't added for it."]}}